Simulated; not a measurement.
{"formula": "Na2Cr(AsO4)(CO3)", "space_group": "P2_1/m", "property": "Bader charges", "method": {"name": "r²SCAN+U (U = 1 eV on Cr), with Bader's analysis of the density", "program": "our DFT code", "known_error": "In our tests on over 100 crystals, our DFT code's and VASP's mean charges of an element differed by 0.01 e in the median, and by about 0.3 e at most, in perchlorates, where our DFT code's match a calculation with all the electrons."}, "notes": ["Sites are numbered by element in the order of the structure's list, and are given only where an element's atoms differ by 0.05 e or more.", "A Bader charge is not an oxidation state: in a salt it's usually smaller, and in an alloy it also counts how the atoms share the space.", "Our own script averages the atoms' charges, and gives any maximum of the density on a bond between two like atoms of a non-metal or metalloid to those atoms.", "The remaining notes are on the crystal's structure and ground state.", "In our tests on oxides, the gap in r²SCAN with a U missed measured ones by 0.5 eV on average, and was about as often too wide as too narrow.", "r²SCAN+U can choose the wrong magnetic order, or give one to a crystal that really has none."], "values": {"mean_charges_e": {"Na": 0.9, "Cr": 1.91, "C": 2.37, "As": 2.85, "O": -1.28}, "charges_of_unlike_sites_e": {"O1": -1.25, "O2": -1.34, "O3": -1.28, "O4": -1.26, "O5": -1.27, "O6": -1.26}, "mean_basin_volumes_Å3": {"Na": 8.7, "Cr": 8.1, "C": 3.4, "As": 7.7, "O": 16.3}}, "structure": {"cell": {"a": 5.241, "b": 6.624, "c": 8.957, "beta": 91.69}, "sites": [["Na", "4f", 0.2326, 0.0037, 0.2763], ["Cr", "2e", 0.2112, 0.25, 0.8439], ["C", "2e", 0.2857, 0.25, 0.5786], ["As", "2e", 0.7125, 0.25, 0.0761], ["O", "2e", 0.0597, 0.25, 0.6362], ["O", "2e", 0.3242, 0.25, 0.4427], ["O", "2e", 0.3895, 0.25, 0.0462], ["O", "2e", 0.469, 0.25, 0.6816], ["O", "2e", 0.8528, 0.25, 0.9091], ["O", "4f", 0.1984, 0.5481, 0.8218]], "relaxed_in": "r²SCAN+U (U = 1 eV on Cr)", "starting_structure": "a calculated one from the Materials Project"}, "ground_state": {"method": "r²SCAN+U", "program": "our DFT code", "energy_above_hull_meV_per_atom": 16, "magnetic_order": "antiferromagnetic"}, "notes_on_the_results": {"notes": ["The basins leave out 3% of the cell, where the density is under 0.001 electrons per bohr³."]}, "run_times": {"this_property": ["Our DFT code, r²SCAN+U single point with Bader charges (48 atoms, 72 k-points, spin-polarised): 2.6 min on 16 vCPUs (Intel Xeon)."]}}